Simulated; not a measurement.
{"material": "amorphous SiO₂/largely crystalline HfO₂ with an oxide layer of 75% Ag and 25% B", "family": "dipole layers between amorphous silica and largely crystalline hafnia", "design": {"dopant": "B", "codopant": "Ag", "share": 75}, "added_cations_1e14_per_cm2": {"Ag": 5.44, "B": 1.81}, "method": "Learned potentials made this structure. NEP89 quenched the two films, and PET-MAD relaxed them, and then, with every mass set to 25 u, melted the middle of the stack at 5000 K, held it at 3200 K for 4.5 ps, cooled it to 1400 K in 9 ps and then to 100 K, and relaxed it. r²SCAN at 500 eV (PAW, Γ point, dipole correction) then relaxed it for up to 12 steps, towards 0.12 eV/Å. Atoms tagged 0 stayed where the potentials put them, and those tagged 2 moved as one body. The undoped stacks' and crystalline oxides' values were calculated beforehand in the DFT code, with the same PAW files. A threshold shift is the vacuum step of a blank, which is the same stack with a layer of HfO₂, less this stack's.", "check_against_measurements": "This method missed its check: for six elements, differences between mean shifts were 0.32 V off, where 0.25 was allowed and predicting no change gives 0.44. That supports a large change's direction, and not its size. The other quantities are unchecked. No measured shift was compared for Ag. No measured shift was compared for B.", "limits": "There is no silicon channel, gate metal or fixed charge, and the layer was put at the interface by hand. The potentials have no explicit long-range electrostatics. PET-MAD's energies favour large dipoles more than r²SCAN's do, so it probably exaggerates differences between layers. The slab's free faces can set its gap. The melt's height is fixed by an assumed volume for each oxide, which the added thickness mostly repeats.", "note": "This is one small glass. Its step scatters from glass to glass by 0.6 to 1.2 V, depending on the layer, so only the mean of many is a prediction. A state's shares are as the DFT code divides it among the atoms, and another division would give other shares.", "zero_of_the_shifts": "The blank only adds HfO₂ to HfO₂, which should shift nothing, yet its vacuum step lies 0.26 ± 0.05 V from that of the stack with no layer, for an unknown cause. So the zero of these shifts is unsure by about that much, and those from the blank were mostly more negative than the measured ones.", "threshold_shift_of_all_cells_V": {"mean": -0.777, "standard_error": 0.094, "cells": 124, "mean_from_the_stack_with_no_layer": -0.51}, "r2SCAN": {"vacuum_step_hafnia_less_silica_eV": -0.753, "slab_gap_eV": 2.417, "highest_filled_state_shares": {"O": 0.37, "Si": 0.01, "Hf": 0.01, "Ag": 0.61, "B": 0.0}, "lowest_empty_state_shares": {"O": 0.42, "Si": 0.02, "Hf": 0.06, "Ag": 0.47, "B": 0.02}, "threshold_shift_V": 0.206, "largest_force_left_eV_per_angstrom": 0.156, "dopants": {"Ag": {"effective_coordination_number": 3.25, "oxygen_bond_angstrom": 2.359, "share_of_its_oxygens_on_Si": 0.47, "share_of_its_oxygens_on_Hf": 0.65}, "B": {"effective_coordination_number": 2.99, "oxygen_bond_angstrom": 1.381, "share_of_its_oxygens_on_Si": 0.5, "share_of_its_oxygens_on_Hf": 0.33}}, "Si_O_Si_bridges": 44, "oxygens_on_one_Si": 8, "O_O_bonds": 0}, "structure_from_the_learned_potentials": {"cell_angstrom": [10.5, 10.5, 28.0], "elements": "O O Si Si O O O O O Si O O O Si Si Si O O Si O Si O O Si O Si O Si O O O O O O O Si Si O Si O Si Si Si O O O Si Si O Si O O O O Si O O Si O O O O O O Si O O O O O Si O Hf O O O O Hf Hf Hf O O O O O Hf O Hf O Hf O O O O Hf Hf O O Hf O O O Hf Hf Hf O O O O Hf O O Hf O O Hf Hf O O O O O O O O Hf O Hf O O O O Hf O O O Hf Hf O Hf O O Hf O Ag O Ag O Ag O B Ag Ag B O O Ag O", "tags": "01011100010100111110101100111011011000000010000101000001101110110101001122121222111121212111222212121112122211222112112212211112111212212221121211111111111111", "positions_angstrom": [[4.548, 9.423, 6.14], [9.846, 3.512, 9.202], [1.286, 8.733, 8.749], [0.619, 2.577, 9.595], [4.65, 4.087, 14.034], [3.991, 10.496, 9.727], [8.358, 1.677, 8.311], [8.595, 7.397, 7.604], [8.01, 4.345, 7.416], [4.635, 6.405, 10.149], [7.079, 8.586, 5.651], [0.416, 1.505, 10.789], [4.397, 6.359, 8.527], [4.321, 5.8, 7.031], [4.846, 9.449, 10.647], [3.658, 0.127, 13.056], [8.938, 8.817, 9.777], [7.718, 5.515, 12.808], [8.233, 5.63, 14.423], [0.946, 1.65, 8.293], [9.332, 7.378, 9.085], [2.76, 8.645, 8.062], [6.027, 1.504, 9.563], [3.35, 3.143, 13.921], [8.089, 6.135, 5.424], [7.242, 4.876, 6.071], [9.778, 6.088, 14.32], [4.403, 1.562, 9.532], [4.893, 10.192, 12.092], [6.336, 0.711, 5.169], [4.245, 7.928, 10.638], [3.667, 5.281, 10.827], [6.229, 2.314, 7.208], [6.156, 6.08, 10.656], [2.516, 3.587, 12.57], [0.662, 1.818, 6.682], [0.393, 9.435, 6.075], [3.767, 2.085, 8.142], [6.037, 2.273, 5.61], [2.039, 2.406, 6.106], [8.977, 3.139, 7.88], [6.831, 1.205, 8.208], [0.984, 0.083, 11.327], [0.237, 0.528, 5.776], [6.647, 10.227, 7.588], [4.456, 2.57, 5.47], [3.451, 2.866, 6.725], [7.804, 9.176, 10.875], [1.895, 8.942, 5.633], [3.002, 3.814, 11.035], [9.952, 2.892, 6.597], [6.951, 3.549, 5.099], [3.434, 4.455, 7.007], [9.718, 8.455, 5.481], [8.378, 7.651, 6.016], [4.016, 2.584, 10.714], [1.754, 3.645, 10.024], [3.227, 8.516, 6.488], [8.173, 10.476, 11.745], [7.468, 6.861, 15.268], [2.334, 0.323, 12.161], [3.613, 6.975, 6.16], [2.371, 3.374, 15.216], [6.38, 9.33, 10.14], [6.135, 9.835, 6.09], [8.716, 6.281, 10.175], [0.512, 7.299, 8.926], [7.655, 7.918, 11.914], [0.296, 9.447, 7.688], [5.799, 5.492, 6.465], [7.586, 6.356, 11.407], [1.304, 9.526, 10.15], [1.464, 0.136, 21.372], [5.298, 8.891, 20.892], [1.182, 7.124, 19.252], [0.095, 0.14, 22.844], [1.159, 5.407, 17.214], [9.301, 1.886, 22.472], [1.463, 7.136, 21.37], [9.301, 8.885, 22.474], [3.605, 1.847, 17.214], [8.806, 9.002, 17.167], [3.576, 8.923, 17.376], [9.137, 0.137, 19.067], [5.344, 7.139, 22.85], [7.477, 7.319, 17.339], [8.155, 0.136, 22.9], [5.071, 5.368, 18.739], [2.576, 1.886, 21.088], [10.481, 5.388, 18.805], [6.462, 3.546, 19.151], [2.13, 10.174, 15.537], [0.096, 7.139, 22.845], [8.155, 3.637, 22.899], [4.048, 8.885, 22.475], [6.712, 7.137, 21.376], [6.454, 7.235, 19.18], [0.048, 5.392, 20.887], [2.428, 0.146, 17.554], [7.824, 1.887, 21.088], [3.869, 1.56, 13.807], [1.14, 0.143, 19.193], [7.613, 3.548, 17.282], [1.463, 3.637, 21.371], [4.987, 8.912, 18.813], [8.155, 7.136, 22.901], [5.344, 0.138, 22.849], [7.824, 5.388, 21.087], [3.595, 9.286, 13.973], [4.996, 1.904, 18.771], [7.826, 8.886, 21.088], [5.344, 3.638, 22.851], [4.048, 5.386, 22.477], [8.84, 1.783, 17.163], [1.193, 3.602, 19.176], [4.048, 1.885, 22.477], [7.685, 0.154, 17.65], [3.93, 7.091, 19.004], [0.049, 8.891, 20.888], [5.298, 5.391, 20.893], [3.903, 3.653, 18.936], [0.095, 3.638, 22.843], [2.903, 3.637, 22.899], [8.039, 4.284, 15.364], [1.08, 1.872, 17.219], [10.275, 1.898, 18.711], [6.349, 1.828, 17.145], [6.713, 0.136, 21.377], [6.442, 0.182, 19.239], [9.189, 3.853, 18.506], [6.306, 9.003, 17.227], [2.903, 0.136, 22.899], [2.492, 7.154, 17.507], [0.048, 1.891, 20.886], [2.577, 8.887, 21.084], [1.029, 8.774, 17.345], [9.3, 5.386, 22.473], [6.712, 3.637, 21.376], [5.297, 1.892, 20.893], [2.483, 3.601, 17.38], [9.166, 6.913, 18.465], [2.902, 7.136, 22.898], [10.214, 8.839, 18.766], [2.576, 5.387, 21.086], [0.776, 4.681, 14.629], [10.41, 10.056, 12.418], [0.02, 7.87, 15.391], [2.53, 7.717, 15.38], [0.051, 0.68, 15.291], [6.613, 5.401, 17.379], [2.726, 9.051, 15.011], [7.951, 8.82, 14.471], [5.748, 2.689, 15.254], [9.127, 10.465, 12.753], [3.685, 5.387, 17.145], [8.797, 0.241, 14.029], [3.802, 6.052, 14.573], [3.907, 0.181, 19.087]]}, "structure_after_r2SCAN": {"cell_angstrom": [10.5, 10.5, 28.0], "elements": "O O Si Si O O O O O Si O O O Si Si Si O O Si O Si O O Si O Si O Si O O O O O O O Si Si O Si O Si Si Si O O O Si Si O Si O O O O Si O O Si O O O O O O Si O O O O O Si O Hf O O O O Hf Hf Hf O O O O O Hf O Hf O Hf O O O O Hf Hf O O Hf O O O Hf Hf Hf O O O O Hf O O Hf O O Hf Hf O O O O O O O O Hf O Hf O O O O Hf O O O Hf Hf O Hf O O Hf O Ag O Ag O Ag O B Ag Ag B O O Ag O", "tags": "01011100010100111110101100111011011000000010000101000001101110110101001122121222111121212111222212121112122211222112112212211112111212212221121211111111111111", "positions_angstrom": [[4.548, 9.423, 6.14], [9.853, 3.498, 9.204], [1.286, 8.733, 8.749], [0.642, 2.582, 9.597], [4.899, 3.837, 14.039], [3.956, 10.468, 9.672], [8.358, 1.677, 8.311], [8.595, 7.397, 7.604], [8.01, 4.345, 7.416], [4.608, 6.402, 10.132], [7.079, 8.586, 5.651], [0.491, 1.523, 10.808], [4.397, 6.359, 8.527], [4.321, 5.8, 7.031], [4.787, 9.396, 10.585], [3.659, -0.001, 13.054], [8.916, 8.817, 9.717], [7.69, 5.406, 12.592], [8.224, 5.539, 14.175], [0.946, 1.65, 8.293], [9.346, 7.38, 9.057], [2.76, 8.645, 8.062], [6.027, 1.46, 9.563], [3.535, 3.024, 13.881], [8.089, 6.135, 5.424], [7.242, 4.876, 6.071], [9.763, 5.988, 14.054], [4.404, 1.523, 9.509], [4.869, 10.144, 12.015], [6.336, 0.711, 5.169], [4.149, 7.896, 10.63], [3.693, 5.251, 10.806], [6.229, 2.314, 7.208], [6.147, 6.119, 10.548], [2.667, 3.535, 12.553], [0.662, 1.818, 6.682], [0.393, 9.435, 6.075], [3.767, 2.085, 8.142], [6.037, 2.273, 5.61], [2.039, 2.406, 6.106], [8.977, 3.139, 7.88], [6.831, 1.205, 8.208], [0.932, 0.058, 11.351], [0.237, 0.528, 5.776], [6.647, 10.227, 7.588], [4.456, 2.57, 5.47], [3.451, 2.866, 6.725], [7.729, 9.146, 10.754], [1.895, 8.942, 5.633], [3.047, 3.782, 11.013], [9.952, 2.892, 6.597], [6.951, 3.549, 5.099], [3.434, 4.455, 7.007], [9.718, 8.455, 5.481], [8.378, 7.651, 6.016], [4.041, 2.545, 10.685], [1.782, 3.646, 10.011], [3.227, 8.516, 6.488], [8.014, 10.531, 11.522], [7.444, 6.775, 14.964], [2.264, 0.119, 12.241], [3.613, 6.975, 6.16], [2.423, 3.326, 15.032], [6.296, 9.205, 10.027], [6.135, 9.835, 6.09], [8.726, 6.264, 10.096], [0.512, 7.299, 8.926], [7.652, 7.906, 11.827], [0.296, 9.447, 7.688], [5.799, 5.492, 6.465], [7.578, 6.346, 11.285], [1.253, 9.513, 10.157], [1.267, 0.014, 21.009], [5.102, 8.769, 20.53], [0.992, 7.001, 18.898], [-0.102, 0.018, 22.482], [0.996, 5.285, 16.88], [9.104, 1.764, 22.109], [1.266, 7.015, 21.008], [9.104, 8.763, 22.112], [3.43, 1.715, 16.914], [8.641, 8.904, 16.795], [3.414, 8.801, 16.999], [8.947, 0.035, 18.702], [5.147, 7.018, 22.488], [7.319, 7.196, 17.011], [7.958, 0.014, 22.537], [4.916, 5.26, 18.388], [2.378, 1.764, 20.725], [10.286, 5.261, 18.447], [6.286, 3.447, 18.796], [1.968, 9.994, 15.175], [-0.101, 7.017, 22.482], [7.958, 3.515, 22.536], [3.851, 8.763, 22.113], [6.515, 7.015, 21.014], [6.274, 7.102, 18.829], [-0.149, 5.27, 20.525], [2.265, 0.032, 17.221], [7.626, 1.765, 20.726], [3.931, 1.425, 13.752], [0.95, 0.013, 18.831], [7.406, 3.407, 16.918], [1.266, 3.515, 21.008], [4.811, 8.793, 18.446], [7.958, 7.014, 22.539], [5.147, 0.016, 22.486], [7.627, 5.266, 20.725], [3.737, 9.147, 13.957], [4.838, 1.777, 18.401], [7.629, 8.764, 20.726], [5.147, 3.516, 22.488], [3.85, 5.264, 22.114], [8.676, 1.659, 16.78], [0.992, 3.484, 18.839], [3.851, 1.763, 22.115], [7.496, 0.055, 17.294], [3.751, 6.987, 18.669], [-0.148, 8.769, 20.525], [5.1, 5.269, 20.531], [3.747, 3.541, 18.61], [-0.102, 3.516, 22.48], [2.706, 3.515, 22.536], [7.982, 4.164, 15.044], [0.918, 1.751, 16.874], [10.089, 1.792, 18.338], [6.177, 1.735, 16.792], [6.516, 0.014, 21.014], [6.251, 0.052, 18.879], [8.998, 3.728, 18.132], [6.144, 8.872, 16.867], [2.706, 0.014, 22.537], [2.315, 7.02, 17.188], [-0.149, 1.769, 20.523], [2.38, 8.765, 20.722], [0.863, 8.65, 16.997], [9.103, 5.264, 22.11], [6.515, 3.515, 21.014], [5.1, 1.77, 20.53], [2.336, 3.486, 17.096], [8.993, 6.805, 18.115], [2.705, 7.014, 22.535], [10.04, 8.736, 18.402], [2.379, 5.265, 20.724], [0.855, 4.646, 14.28], [10.211, 10.14, 12.35], [-0.085, 7.887, 14.956], [2.403, 7.526, 15.061], [-0.129, 0.358, 15.052], [6.439, 5.286, 17.0], [2.682, 8.86, 14.802], [7.779, 8.876, 14.251], [6.702, 2.279, 14.042], [8.91, 10.594, 12.572], [3.534, 5.289, 16.828], [8.483, 0.485, 13.795], [4.003, 5.888, 14.456], [3.722, 0.041, 18.738]]}, "run_times": ["melt and quench of 2 cells with the learned potential PET-MAD, 64 runs (158 atoms): 3,214 to 6,331 s each on 4 vCPUs (AMD EPYC, Intel Xeon).", "r²SCAN relaxation, 126 runs (158 atoms): 135 to 856 s each on 16 vCPUs (AMD EPYC, Intel Xeon).", "HSE06 single point, 4 runs (158 atoms): 378 to 540 s each on 16 vCPUs (AMD EPYC)."]}